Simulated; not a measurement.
{"formula": "Cs2HfCl2F4", "space_group": "C2/m", "property": "relaxed structure and formation energy", "method": {"name": "r²SCAN+rVV10", "program": "dft"}, "notes": ["The values with spin–orbit coupling rest on a further run, with no atom moved. All the others leave it out.", "The hull is built from a list of measured and predicted phases of these elements, in the same method. Most of those were relaxed by a learned potential and then loosely by DFT, which in a few left the potential's cell as it was.", "In our tests the cohesive energies of 22 transition metals missed by 0.4 eV per atom on average, and a compound carries its elements' errors in proportion.", "The formation energy is relative to bcc Cs, hcp Hf, Cl₂ molecules and F₂ molecules.", "Our list of phases has no other structure of this formula, so none was compared.", "The gap of a halide in r²SCAN+rVV10 is typically 25 to 35% too narrow, by our tests."], "values": {"formation_energy_eV_per_atom": -3.279, "energy_above_hull_meV_per_atom": 57, "cohesive_energy_eV_per_atom": 4.88, "band_gap_eV": 6.28, "gap_is_direct": false, "least_direct_gap_eV": 6.32, "density_g_per_cm3": 4.6, "volume_Å3_per_atom": 23.74, "magnetic_order": "none", "formation_energy_with_spin_orbit_eV_per_atom": -3.278, "band_gap_with_spin_orbit_eV": 6.18, "least_direct_gap_with_spin_orbit_eV": 6.21, "dimensions_of_bonding": 3, "is_polar": false, "nearest_neighbours_Å": {"Hf–F": 1.99, "Hf–Cl": 2.49, "Cs–F": 3.12}, "neighbours": {"Cs": "6 F (4 at 3.12 and 2 at 3.67 Å) and 4 Cl (2 at 3.41, 1 at 3.43 and 1 at 3.45 Å) [2 more F at 3.99 Å]", "Hf": "4 F at 1.99 Å and 2 Cl at 2.49 Å [HfF₄Cl₂ octahedron, angles 87 to 93°]", "Cl": "1 Hf at 2.49 Å and 4 Cs (2 at 3.41, 1 at 3.43 and 1 at 3.45 Å)", "F": "1 Hf at 1.99 Å and 3 Cs (2 at 3.12 and 1 at 3.67 Å)"}, "shortest_distances_of_other_pairs_Å": {"Cs–Cs": 3.81}, "lowest_mixture_of_other_formulas": [{"formula": "CsHfF5", "space_group": "Cmce", "share_of_atoms": 0.622, "formation_energy_eV_per_atom": -3.917, "structure_is_by_analogy": true}, {"formula": "Cs2HfCl6", "space_group": "Fm-3m", "share_of_atoms": 0.2, "formation_energy_eV_per_atom": -2.414, "structure_is_from": "the Materials Project"}, {"formula": "CsCl", "space_group": "Pm-3m", "share_of_atoms": 0.178, "formation_energy_eV_per_atom": -2.341, "structure_is_from": "the Materials Project"}], "energy_above_that_mixture_meV_per_atom": 57}, "structure": {"cell": {"a": 12.27, "b": 6.645, "c": 5.251, "beta": 93.71}, "sites": [["Cs", "4i", 0.3595, 0, 0.3231], ["Hf", "2a", 0, 0, 0], ["Cl", "4i", 0.1781, 0, 0.7973], ["F", "8j", 0.0567, 0.218, 0.2321]], "relaxed_in": "r²SCAN+rVV10", "before_relaxation": {"source": "a calculated one from the Alexandria database", "space_group": "C2/m", "cell": {"a": 13.039, "b": 6.59, "c": 5.561, "beta": 93.58}, "sites": [["Cs", "4i", 0.3565, 0, 0.363], ["Hf", "2a", 0, 0, 0], ["Cl", "4i", 0.1781, 0, 0.8478], ["F", "8j", 0.043, 0.2186, 0.2334]]}}, "notes_on_the_results": {"notes": ["DFT reaches this structure both by itself and after a learned potential has taken the relaxation's first steps. No distortion of lower symmetry was looked for, except any that an order of spins or orbitals brings, so the crystal may be unstable against one.", "No moments survive from a start with parallel spins.", "The band gap is indirect, from the zone-boundary point k = (0, 0, 0.5) to Γ. The least direct gap lies at Γ. Here k is in the reciprocal axes of the conventional cell."], "on_the_method": {"known_error": "On compounds with a large volume per atom in our tests, it missed measured formation enthalpies by 0.06 eV per atom and volumes by 1.7% on average. Its competing phases and elements may have used any of our builds. Put on one zero, their energies agreed within 0.13 meV per atom in nine of ten, but about one magnetic run in fifty ended in another state."}}, "run_times": {"relaxation_and_ground_state": ["The learned potential PET-MAD, first guess at the structure, which DFT may not use (9 atoms): 18 s on 4 vCPUs (AMD EPYC).", "r²SCAN+rVV10 single point, 4 runs (9 atoms): from 6 s (30 k-points) to 10 s (192 k-points) on 4 vCPUs (AMD EPYC), summing to 34 s.", "r²SCAN+rVV10 relaxation (9 atoms, 48 k-points, 8 steps): 13 s on 16 vCPUs (Intel Xeon).", "r²SCAN+rVV10 relaxation, 2 runs (9 atoms, 30 k-points): 6 s (2 steps) and 11 s (6 steps) on 4 vCPUs (AMD EPYC).", "r²SCAN+rVV10 single point with band energies (9 atoms, 48 k-points, bands at 79 k-points): 9 s on 16 vCPUs (Intel Xeon).", "r²SCAN+rVV10 single point with band energies (9 atoms, 48 k-points, bands at 10 k-points): 6 s on 4 vCPUs (AMD EPYC).", "r²SCAN+rVV10+SOC single point with band energies (9 atoms, 30 k-points, bands at 11 k-points): 7 s on 16 vCPUs (Intel Xeon).", "Together these used 13 vCPU-minutes."]}}